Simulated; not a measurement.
{"formula": "AgHgI", "space_group": "Pm", "property": "refractive index and optical absorption", "method": {"name": "r²SCAN+rVV10 by independent particles, moved to HSE06's gap, without excitons, local fields, phonons or spin–orbit coupling", "program": "dft", "known_error": "In our tests on 54 crystals with direct gaps over 1.2 eV, it missed the refractive index measured below the gap by 3% on average, while Abbe numbers were about a quarter too high, and absorption near the edge was often only half the measured."}, "notes": ["If p, d or f levels of Hg and I form a band edge, spin–orbit coupling mixes them, which can shrink the spread between polarisations.", "The onsets share the error of HSE06's gap. In our tests on 80 compounds of Cu or Ag, HSE06 missed the measured gap by 0.35 eV on average, and was usually too narrow.", "Coordinates of k are in the reciprocal axes of the conventional cell.", "The remaining notes are on the crystal's structure and ground state.", "r²SCAN+rVV10 puts Cu's and Ag's filled d levels too high, so such a compound's gap is typically 1 to 2 eV too narrow, and can close.", "With spin–orbit coupling a gap in r²SCAN+rVV10 is usually too narrow, so it needn't be nearer the real one than the gap without."], "caution": "Some of these results are doubtful; see the notes after them.", "values": {"refractive_index_at_long_wavelengths": 3.05, "electronic_permittivity": 9.31, "refractive_index_at_589_nm": 3.51, "refractive_index_at_589_nm_by_polarisation": {"along b": 3.19, "at 13° from a": 3.45, "at 32° from c": 3.92}, "birefringence_at_long_wavelengths": 0.309, "birefringence_at_589_nm": 0.73, "abbe_number": null, "onset_of_direct_absorption_at_1_per_μm_eV": 1.09, "onset_above_band_gap_eV": 0.12, "onset_of_direct_absorption_at_10_per_μm_eV": 1.83, "direct_absorption_at_589_nm_per_μm": 18, "efficiency_of_an_ideal_solar_cell_0.5_μm_thick_by_direct_absorption_percent": 27.1}, "structure": {"cell": {"a": 6.247, "b": 4.18, "c": 7.252, "beta": 109.03}, "sites": [["Ag", "1a", 0, 0, 0], ["Ag", "1b", -0.3265, 0.5, 0.4244], ["Hg", "1a", 0.4801, 0, 0.616], ["Hg", "1b", 0.1795, 0.5, 0.2976], ["I", "1a", 0.6271, 0, 0.1355], ["I", "1b", 0.0633, 0.5, 0.7517]], "relaxed_in": "r²SCAN+rVV10", "starting_structure": "a calculated one from the Alexandria database"}, "ground_state": {"method": "r²SCAN+rVV10", "program": "dft", "energy_above_hull_meV_per_atom": 65, "magnetic_order": "none"}, "notes_on_the_results": {"notes": ["Every transition is moved up by 0.17 eV, which makes the least direct gap 1.07 eV, as in HSE06. The band gap in HSE06 is 0.96 eV, and without phonons nothing is absorbed between the two.", "The transition across r²SCAN+rVV10's least direct gap, at a point near k = (0, 0.36, 0.5), is allowed: its Kane energy 2|p|²/m is 1.73 eV, as a mean over polarisations.", "Some polarisation reaches 1 per μm at 1.07 eV, and at 1.61 eV all of them do, a spread of 0.54 eV. The first polarisation lies along b and the last along a, 90° apart.", "Up to 8 eV, the mean ε₂, smoothed by 0.1 eV, has peaks of 9.0 at 3.1 eV and 7.1 at 5.2 eV.", "Light of 589 nm lies above the direct gap, so the index there is the real part of a complex one, which we haven't tested and which can change fast with the wavelength. The mean index doesn't rise from 656 nm to 486, where it is 3.59 and 3.21, so it has no Abbe number.", "Sunlight (AM1.5G) offers 50.2 mA/cm² above the band gap of 0.96 eV, of which a film 500 nm thick on a mirror, with no reflection at its front, absorbs 43.7 by direct transitions. With only the radiative loss of a perfect absorber with that gap, a film's efficiency would be 27.1%.", "Spin–orbit coupling, which is left out, narrows the least direct gap by 0.18 eV, and may move the onsets by as much.", "The remaining notes are on the crystal's structure and ground state.", "The crystal's relaxation moved far from the starting structure."]}, "run_times": {"this_property": ["HSE06 single point with band energies (6 atoms, 96 k-points, bands at 7 k-points): 41 s on 16 vCPUs (Intel Xeon).", "HSE06 single point (6 atoms, 96 k-points): 32 s on 16 vCPUs (Intel Xeon).", "r²SCAN+rVV10 single point with independent-particle optics (6 atoms, 180 k-points, 88 bands, k·p interpolation between the k-points): 1.9 min on 4 vCPUs (Intel Xeon).", "r²SCAN+rVV10 single point with independent-particle optics (6 atoms, 180 k-points, 1 k-point for the optics, 11 empty bands): 71 s on 4 vCPUs (Intel Xeon).", "Together these used 32 vCPU-minutes."]}}